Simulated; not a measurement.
{"formula": "ScPdAg", "space_group": "Cmcm", "property": "Bader charges", "method": {"name": "r²SCAN, with Bader's analysis of the density", "program": "our DFT code", "known_error": "In our tests on over 100 crystals, our DFT code's and VASP's mean charges of an element differed by 0.01 e in the median, and by about 0.3 e at most, in perchlorates, where our DFT code's match a calculation with all the electrons."}, "notes": ["A Bader charge is not an oxidation state: in a salt it's usually smaller, and in an alloy it also counts how the atoms share the space.", "Our own script averages the atoms' charges, and gives any maximum of the density on a bond between two like atoms of a non-metal or metalloid to those atoms.", "Electrons between the atoms, as in an electride, count as an atom's unless the density has a maximum there."], "structure": {"cell": {"a": 3.569, "b": 13.747, "c": 4.275}, "sites": [["Sc", "4c", 0, 0.0891, 0.25], ["Pd", "4c", 0, 0.4272, 0.25], ["Ag", "4c", 0, 0.7588, 0.25]], "relaxed_in": "r²SCAN", "starting_structure": "a calculated one from the Alexandria database"}, "values": {"mean_charges_e": {"Sc": 1.61, "Pd": -1.21, "Ag": -0.4}, "mean_basin_volumes_Å3": {"Sc": 10.7, "Pd": 22.4, "Ag": 19.4}}, "ground_state": {"method": "r²SCAN", "program": "our DFT code", "energy_above_hull_meV_per_atom": 8, "magnetic_order": "none"}, "run_times": {"this_property": ["Our DFT code, r²SCAN single point with Bader charges (6 atoms, 900 k-points): 20 s on 4 vCPUs (AMD EPYC)."]}}